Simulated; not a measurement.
{"material": "amorphous SiO₂/largely crystalline HfO₂ with an oxide layer of 75% Te and 25% Sr", "family": "dipole layers between amorphous silica and largely crystalline hafnia", "design": {"dopant": "Sr", "codopant": "Te", "share": 75}, "added_cations_1e14_per_cm2": {"Sr": 1.81, "Te": 5.44}, "method": "Learned potentials made this structure. NEP89 quenched the two films, and PET-MAD relaxed them, and then, with every mass set to 25 u, melted the middle of the stack at 5000 K, held it at 3200 K for 4.5 ps, cooled it to 1400 K in 9 ps and then to 100 K, and relaxed it. r²SCAN at 500 eV (PAW, Γ point, dipole correction) then relaxed it for up to 12 steps, towards 0.12 eV/Å. Atoms tagged 0 stayed where the potentials put them, and those tagged 2 moved as one body. The undoped stacks' and crystalline oxides' values were calculated beforehand in the DFT code, with the same PAW files. A threshold shift is the vacuum step of a blank, which is the same stack with a layer of HfO₂, less this stack's.", "check_against_measurements": "This method missed its check: for six elements, differences between mean shifts were 0.32 V off, where 0.25 was allowed and predicting no change gives 0.44. That supports a large change's direction, and not its size. The other quantities are unchecked. Measured with Sr alone, in other stacks: the most negative of five caps of unknown dose (Kirsch et al., Applied Physics Letters, 2008), whose shifts were 0.25 to 0.6 V in size (Sivasubramani et al., VLSI Symposium 2007). No measured shift was compared for Te.", "limits": "There is no silicon channel, gate metal or fixed charge, and the layer was put at the interface by hand. The potentials have no explicit long-range electrostatics. PET-MAD's energies favour large dipoles more than r²SCAN's do, so it probably exaggerates differences between layers. The slab's free faces can set its gap. The melt's height is fixed by an assumed volume for each oxide, which the added thickness mostly repeats.", "note": "This is one small glass. Its step scatters from glass to glass by 0.6 to 1.2 V, depending on the layer, so only the mean of many is a prediction. A state's shares are as the DFT code divides it among the atoms, and another division would give other shares.", "zero_of_the_shifts": "The blank only adds HfO₂ to HfO₂, which should shift nothing, yet its vacuum step lies 0.26 ± 0.05 V from that of the stack with no layer, for an unknown cause. So the zero of these shifts is unsure by about that much, and those from the blank were mostly more negative than the measured ones.", "threshold_shift_of_all_cells_V": {"mean": -0.873, "standard_error": 0.079, "cells": 127, "mean_from_the_stack_with_no_layer": -0.61}, "r2SCAN": {"vacuum_step_hafnia_less_silica_eV": -0.255, "slab_gap_eV": 2.636, "highest_filled_state_shares": {"O": 0.94, "Si": 0.0, "Hf": 0.05, "Te": 0.0, "Sr": 0.01}, "lowest_empty_state_shares": {"O": 0.49, "Si": 0.05, "Hf": 0.01, "Te": 0.45, "Sr": 0.0}, "threshold_shift_V": -0.836, "largest_force_left_eV_per_angstrom": 2.252, "dopants": {"Sr": {"effective_coordination_number": 3.95, "oxygen_bond_angstrom": 2.464, "share_of_its_oxygens_on_Si": 0.56, "share_of_its_oxygens_on_Hf": 0.44}, "Te": {"effective_coordination_number": 3.13, "oxygen_bond_angstrom": 1.901, "share_of_its_oxygens_on_Si": 0.32, "share_of_its_oxygens_on_Hf": 0.68}}, "Si_O_Si_bridges": 44, "oxygens_on_one_Si": 8, "O_O_bonds": 0}, "structure_from_the_learned_potentials": {"cell_angstrom": [10.5, 10.5, 30.0], "elements": "O O O Si O O Si Si O O O O O O Si O O Si Si O O O Si O O Si Si Si Si O O O Si Si O O O O O O O O O Si O Si O O O O O O Si Si Si O Si O Si O Si O O Si O Si Si O O O O O O O Hf Hf O O O Hf O O O Hf O Hf Hf O O O O Hf O Hf O O Hf O Hf O Hf O O Hf O Hf O O O O O O Hf O O O O Hf Hf Hf O O O O O Hf O Hf O O O Hf Hf Hf O O Hf O Hf O O O O O O O Te O O O O Te O O Sr Te Te Sr O Te O O O Te O O", "tags": "0101010001001100011110011111000000101000011100110011001110000000111100112121111221111222211111112111122221221222211122112221111212112112212211211111111111111111111111", "positions_angstrom": [[1.491, 1.993, 8.827], [2.277, 4.542, 10.11], [9.067, 2.102, 5.321], [4.686, 9.556, 11.601], [9.126, 8.83, 7.479], [2.49, 7.166, 10.04], [10.117, 4.784, 8.203], [3.852, 3.66, 6.49], [1.049, 8.034, 7.546], [4.626, 8.676, 10.232], [8.272, 7.332, 5.479], [5.706, 0.946, 8.048], [7.454, 2.093, 9.749], [0.192, 10.212, 8.791], [5.2, 6.271, 7.105], [8.322, 10.027, 5.284], [3.523, 3.583, 8.05], [0.899, 0.788, 9.713], [2.936, 5.792, 10.953], [2.066, 5.847, 12.346], [6.194, 9.116, 12.126], [2.605, 4.09, 5.578], [10.39, 8.672, 8.482], [1.073, 0.414, 12.96], [9.774, 6.107, 11.833], [7.13, 3.451, 10.556], [7.611, 9.734, 11.463], [9.819, 4.523, 11.37], [1.323, 4.971, 5.953], [8.034, 4.657, 5.675], [4.728, 7.453, 6.099], [4.507, 6.543, 8.552], [7.152, 0.854, 8.799], [3.943, 8.838, 6.395], [1.967, 10.402, 10.575], [4.949, 4.838, 6.4], [10.1, 4.614, 9.783], [9.481, 3.463, 7.499], [6.614, 1.457, 5.602], [8.233, 0.871, 7.58], [0.058, 4.29, 5.213], [7.317, 10.065, 9.867], [4.476, 5.867, 11.249], [3.681, 7.832, 9.187], [1.112, 4.947, 7.581], [1.286, 8.006, 5.933], [10.235, 1.342, 10.726], [3.522, 2.402, 10.466], [4.82, 10.1, 5.968], [6.773, 6.34, 7.366], [6.994, 4.698, 9.636], [10.164, 7.726, 9.75], [9.26, 3.594, 5.882], [5.319, 1.043, 6.458], [2.656, 3.164, 9.338], [3.283, 9.285, 12.454], [4.554, 2.207, 11.68], [9.29, 6.03, 7.564], [9.034, 8.709, 5.854], [0.013, 8.662, 5.205], [8.076, 6.075, 6.482], [2.578, 8.879, 5.545], [1.52, 6.485, 5.456], [8.101, 0.973, 5.958], [8.327, 0.379, 12.334], [1.745, 9.729, 12.036], [9.971, 7.644, 11.348], [0.678, 8.481, 12.071], [3.565, 8.89, 7.974], [4.25, 2.17, 6.062], [4.904, 0.631, 11.512], [8.507, 8.35, 11.567], [6.923, 5.378, 24.088], [8.155, 3.929, 21.122], [4.211, 5.615, 24.188], [4.733, 8.859, 20.587], [2.271, 1.934, 18.881], [1.681, 2.804, 14.616], [7.613, 2.101, 18.796], [4.328, 1.712, 24.228], [8.235, 0.263, 24.23], [3.979, 2.506, 13.17], [5.597, 3.814, 20.71], [9.795, 9.006, 20.623], [7.096, 7.504, 16.576], [6.992, 7.305, 23.402], [1.429, 3.571, 22.619], [5.289, 7.328, 24.621], [0.009, 3.495, 24.208], [0.938, 10.247, 20.759], [0.369, 8.607, 18.716], [3.859, 8.958, 17.356], [3.398, 9.61, 22.078], [7.006, 7.457, 18.716], [8.381, 1.216, 21.824], [2.252, 10.065, 16.937], [9.585, 9.086, 24.024], [0.318, 1.93, 22.03], [1.748, 3.859, 19.059], [3.496, 7.084, 16.903], [8.981, 2.244, 20.216], [8.052, 8.063, 24.795], [8.338, 6.188, 22.257], [9.201, 5.115, 23.782], [5.718, 1.962, 22.795], [4.654, 5.553, 20.211], [2.742, 2.122, 23.146], [4.921, 5.402, 22.374], [3.325, 9.75, 19.243], [2.357, 5.028, 23.625], [3.006, 0.004, 24.388], [8.51, 9.019, 22.313], [6.413, 3.884, 22.64], [4.12, 3.06, 16.143], [3.538, 7.142, 20.766], [10.282, 3.718, 19.791], [10.284, 6.775, 24.268], [4.2, 8.942, 23.858], [8.604, 1.262, 17.246], [0.222, 3.836, 15.543], [4.658, 3.662, 24.703], [5.519, 0.023, 24.348], [8.046, 3.302, 23.687], [2.4, 4.13, 20.943], [3.609, 5.322, 14.814], [9.451, 5.465, 20.599], [3.607, 4.526, 18.547], [9.412, 1.807, 23.565], [9.955, 0.895, 18.828], [0.233, 0.357, 24.175], [1.024, 5.941, 19.33], [4.424, 5.242, 16.833], [6.855, 0.122, 22.722], [1.508, 0.124, 18.751], [8.971, 6.34, 18.718], [2.904, 7.355, 24.084], [1.714, 0.226, 22.655], [8.232, 8.84, 19.484], [1.321, 6.833, 22.876], [5.826, 8.776, 22.455], [0.116, 5.102, 22.248], [10.453, 7.268, 21.162], [0.863, 8.802, 22.991], [5.859, 0.103, 20.842], [5.203, 9.625, 15.918], [8.808, 4.28, 14.929], [6.921, 8.954, 15.456], [5.653, 5.881, 18.343], [5.889, 3.082, 11.552], [6.254, 4.87, 15.975], [6.144, 7.064, 20.499], [10.023, 1.644, 12.58], [8.391, 3.736, 11.625], [0.77, 5.704, 14.722], [6.459, 6.736, 10.402], [3.301, 1.938, 14.918], [7.039, 3.621, 14.849], [5.105, 1.891, 19.481], [9.992, 2.102, 16.216], [2.345, 6.499, 14.145], [0.926, 4.41, 17.224], [7.172, 2.151, 16.0], [0.305, 3.516, 12.193], [0.226, 6.87, 17.939], [5.497, 8.78, 18.576], [8.116, 10.002, 16.448]]}, "structure_after_r2SCAN": {"cell_angstrom": [10.5, 10.5, 30.0], "elements": "O O O Si O O Si Si O O O O O O Si O O Si Si O O O Si O O Si Si Si Si O O O Si Si O O O O O O O O O Si O Si O O O O O O Si Si Si O Si O Si O Si O O Si O Si Si O O O O O O O Hf Hf O O O Hf O O O Hf O Hf Hf O O O O Hf O Hf O O Hf O Hf O Hf O O Hf O Hf O O O O O O Hf O O O O Hf Hf Hf O O O O O Hf O Hf O O O Hf Hf Hf O O Hf O Hf O O O O O O O Te O O O O Te O O Sr Te Te Sr O Te O O O Te O O", "tags": "0101010001001100011110011111000000101000011100110011001110000000111100112121111221111222211111112111122221221222211122112221111212112112212211211111111111111111111111", "positions_angstrom": [[1.491, 1.993, 8.827], [2.201, 4.56, 10.032], [9.067, 2.102, 5.321], [4.713, 9.496, 11.522], [9.126, 8.83, 7.479], [2.47, 7.191, 9.984], [10.117, 4.784, 8.203], [3.852, 3.66, 6.49], [1.049, 8.034, 7.546], [4.724, 8.567, 10.194], [8.272, 7.332, 5.479], [5.706, 0.946, 8.048], [7.541, 2.111, 9.734], [0.155, 10.199, 8.906], [5.2, 6.271, 7.105], [8.322, 10.027, 5.284], [3.523, 3.583, 8.05], [0.946, 0.791, 9.77], [2.808, 5.803, 10.915], [1.785, 5.863, 12.191], [6.214, 9.172, 12.105], [2.605, 4.09, 5.578], [10.39, 8.672, 8.482], [1.219, 0.234, 13.03], [9.584, 6.208, 11.793], [6.767, 3.462, 10.267], [7.606, 9.807, 11.438], [9.441, 4.659, 11.318], [1.323, 4.971, 5.953], [8.034, 4.657, 5.675], [4.728, 7.453, 6.099], [4.507, 6.543, 8.552], [7.152, 0.854, 8.799], [3.943, 8.838, 6.395], [2.04, 10.361, 10.555], [4.949, 4.838, 6.4], [10.046, 4.597, 9.792], [9.481, 3.463, 7.499], [6.614, 1.457, 5.602], [8.233, 0.871, 7.58], [0.058, 4.29, 5.213], [7.313, 10.085, 9.837], [4.322, 5.845, 11.356], [3.698, 7.821, 9.173], [1.112, 4.947, 7.581], [1.286, 8.006, 5.933], [10.458, 1.446, 10.882], [3.363, 2.417, 10.513], [4.82, 10.1, 5.968], [6.773, 6.34, 7.366], [6.098, 4.408, 9.163], [10.118, 7.683, 9.702], [9.26, 3.594, 5.882], [5.319, 1.043, 6.458], [2.618, 3.178, 9.314], [3.355, 9.158, 12.385], [4.443, 2.1, 11.647], [9.29, 6.03, 7.564], [9.034, 8.709, 5.854], [0.013, 8.662, 5.205], [8.076, 6.075, 6.482], [2.578, 8.879, 5.545], [1.52, 6.485, 5.456], [8.101, 0.973, 5.958], [8.266, 0.511, 12.289], [1.823, 9.644, 12.004], [9.941, 7.698, 11.304], [0.706, 8.445, 11.981], [3.565, 8.89, 7.974], [4.25, 2.17, 6.062], [4.816, 0.562, 11.283], [8.563, 8.506, 11.552], [6.337, 5.349, 23.693], [7.624, 3.86, 20.726], [3.625, 5.586, 23.793], [4.118, 8.851, 20.217], [1.835, 1.905, 18.594], [1.428, 2.709, 14.145], [7.166, 2.142, 18.35], [3.741, 1.684, 23.832], [7.649, 0.235, 23.835], [3.964, 2.296, 13.175], [5.067, 3.817, 20.3], [9.239, 8.944, 20.278], [6.61, 7.651, 16.255], [6.406, 7.277, 23.006], [0.843, 3.542, 22.223], [4.703, 7.299, 24.226], [-0.577, 3.466, 23.812], [0.289, 10.268, 20.316], [-0.27, 8.624, 18.269], [3.254, 8.941, 16.983], [2.793, 9.605, 21.679], [6.422, 7.511, 18.382], [7.796, 1.185, 21.398], [1.712, 10.122, 16.52], [8.999, 9.057, 23.628], [-0.282, 1.917, 21.613], [1.217, 3.824, 18.673], [2.931, 7.071, 16.43], [8.486, 2.224, 19.815], [7.465, 8.035, 24.399], [7.752, 6.159, 21.862], [8.615, 5.086, 23.386], [5.132, 1.933, 22.399], [4.072, 5.545, 19.866], [2.155, 2.093, 22.75], [4.335, 5.373, 21.978], [2.666, 9.621, 18.848], [1.771, 4.999, 23.23], [2.42, -0.025, 23.992], [7.924, 8.99, 21.917], [5.827, 3.855, 22.244], [3.607, 3.078, 16.003], [2.933, 7.109, 20.441], [9.752, 3.741, 19.396], [9.698, 6.746, 23.872], [3.614, 8.913, 23.462], [8.171, 1.496, 16.71], [-0.152, 3.862, 14.979], [4.072, 3.634, 24.307], [4.933, -0.006, 23.952], [7.46, 3.273, 23.291], [1.804, 4.164, 20.554], [3.216, 5.222, 14.489], [8.862, 5.417, 20.219], [3.037, 4.59, 18.212], [8.826, 1.778, 23.169], [9.559, 1.119, 18.192], [-0.353, 0.329, 23.78], [0.483, 5.94, 18.648], [3.932, 5.238, 16.509], [6.269, 0.093, 22.326], [0.959, 0.162, 18.346], [8.345, 6.347, 18.365], [2.318, 7.327, 23.688], [1.128, 0.197, 22.259], [7.682, 8.853, 19.133], [0.735, 6.804, 22.481], [5.24, 8.748, 22.059], [-0.484, 5.068, 21.858], [9.941, 7.188, 20.708], [0.277, 8.773, 22.595], [5.232, 0.082, 20.438], [4.617, 9.694, 15.593], [8.42, 4.648, 14.963], [6.377, 9.124, 15.197], [5.126, 5.891, 17.988], [5.778, 2.954, 11.465], [5.735, 5.054, 15.572], [5.554, 7.092, 20.138], [10.075, 1.459, 12.771], [7.823, 4.436, 11.163], [0.489, 5.816, 14.565], [6.373, 6.405, 10.451], [2.969, 1.844, 14.779], [6.734, 3.935, 14.512], [4.628, 1.905, 19.03], [9.412, 2.036, 15.196], [2.077, 6.556, 13.974], [0.438, 3.966, 16.743], [6.677, 2.447, 15.629], [-0.534, 3.629, 12.508], [-0.506, 6.939, 17.482], [4.894, 8.796, 18.19], [7.442, 10.217, 16.272]]}, "run_times": ["melt and quench of 2 cells with the learned potential PET-MAD, 64 runs (166 atoms): 2,461 to 4,590 s each on 4 vCPUs (AMD EPYC, Intel Xeon).", "r²SCAN relaxation, 128 runs (166 atoms): 135 to 1,340 s each on 16 vCPUs (AMD EPYC, Intel Xeon).", "HSE06 single point, 3 runs (166 atoms): 553 to 999 s each on 16 vCPUs (AMD EPYC, Intel Xeon)."]}